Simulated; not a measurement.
{"property": "binding energies and charge levels of a defect pair", "host": "monoclinic ZrO₂", "formula": "ZrO2", "space_group": "P2_1/c", "defect": "Cl on a site of O next to Ge on a site of Zr", "symbol": "Cl_O–Ge_Zr", "method": "The defects' values and the gaps are calculated by DFT, and not measured. The main ones are the hybrid HSE06's, with PBE0's and r²SCAN's beside them where those were obtained. The program is the DFT code, a plane-wave PAW code, at 420 eV, with one mean-value k-point in each supercell. In every functional the cell is held at r²SCAN's lattice, and the host's sites and the distances between them are r²SCAN's. At each charge r²SCAN relaxed many starts in the small cell (sites, bonds made or broken, spins and random moves), and the best of those in the main cell. HSE06 then relaxed the best few at the charges that might be stable, with further starts where a carrier might settle on one atom. PBE0, whose gap is wider, relaxed HSE06's lowest states again. Charged cells have Kumagai and Oba's correction (Phys. Rev. B 89, 195205), by our own code, with the static permittivity. Band edges are the perfect crystal's in the same functional, a hybrid's from a coarse mesh plus r²SCAN's change to a fine one, and they aren't shifted to the measured gap. A hybrid's band edges have the atoms where its own relaxed perfect supercell has them. As a check of the size, r²SCAN's lowest structures were relaxed again in the large cell. There is no spin–orbit coupling, dispersion term or vibrational energy. Each run's spin is collinear and fixed. Open shells with no net spin were tried only on dangling bonds in a covalent crystal, or where some moments had turned over by themselves. Holes on separate anions were mostly tried only with parallel spins, so their net spin is undecided.", "known_error": "Against 60 measured levels of pairs, most of them in Si and none a deep one in an oxide, this method's HSE06 missed by 0.09 eV on average and by at most 0.42, so close levels or spins may be in the wrong order, and 14 of the 60 came out metastable or at or beyond a band's edge. Against 18 measured binding energies HSE06 missed by 0.21 eV on average and by at most 0.74, nearly always binding too strongly. Other functionals' values weren't checked against measurements. Levels in wide-gap oxides and nitrides are probably less sure, since they move with the share of exact exchange. The large cell moved about 95% of r²SCAN's levels and bindings by 0.09 eV or less, though it tends to move a layered host's further. Searching 61 defects again, with three times the random moves, found a lower state in HSE06 for 5 of them, by 0.2 to 0.5 eV, and at 7 of 183 stable charges.", "definitions": "The two parts are nearest neighbours of their kinds of site, and an interstitial lies beside its partner or on an atom beside it. A binding energy is the separate parts' energy less the pair's, so it's positive where they attract. At a fixed charge the parts share it in the cheapest way that their counted states allow, which may leave a hole (h⁺) or an electron (e⁻) to the crystal. At a given Fermi level each has its own stable charge, and electrons come and go at that level. A neutral defect is the lowest of its neutral state and its charged ones with their carriers given to the crystal, at the band's edge or self-trapped. Each charge has the lowest sites, shape and spin that were found for it, so a level may join states on unlike sites. Levels are thermodynamic. Stable charges, structures and unlabelled values are HSE06's. A level at or just beyond an edge is of a localised state, and may lie inside the real gap, above all where HSE06's is too narrow. Another functional's values are for the same charges, from its own valence band, and may lie outside its own gap. They're left out where no such state was obtained in it, or its lowest isn't counted. A state isn't counted if a carrier has over 30% of its weight spread on the far half of the atoms, so shallow, hydrogen-like levels are missing, and such a donor or acceptor shows as charged across the gap. Nor is one in which the host breaks down at an extreme charge, by joining its anions with more holes than the parts bring or by further atoms leaving their sites, though most that have a milder charge's shape do count, as do most pairs with v_O at +2. Such states weren't searched in full. A state's energy is its cell's less the perfect cell's, with its electrons exchanged at the valence band's top and no reservoir for its atoms. Its nearest atoms are in Å from its middle. An atom's moment is the spin in its share of the cell, which can be a neighbour's dangling bond's. A small v is a vacancy.", "notes_with_values_in_HSE06_unless_they_name_another_method": ["Some of these results are doubtful; see the notes after them."], "band_gap_eV": {"HSE06": 5.29, "PBE0": 6.04, "r2SCAN": 4.16}, "binding_energies": {"at_fixed_charge": [{"reaction": "Cl_O(+3) + Ge_Zr(+1) + h⁺ → Cl_O–Ge_Zr(+5)", "doubt": "Undecided, since in HSE06 it would move by -0.3 eV with the rearranged states that aren't counted.", "binding_eV": {"HSE06": 1.05}}, {"reaction": "Cl_O(+1) + Ge_Zr(0) → Cl_O–Ge_Zr(+1)", "binding_eV": {"HSE06": 1.3, "PBE0": 1.29, "r2SCAN": 1.19, "r2SCAN_in_the_large_cell": 1.21}}, {"reaction": "Cl_O(+1) + Ge_Zr(-2) → Cl_O–Ge_Zr(-1)", "binding_eV": {"HSE06": 1.06, "PBE0": 1.06, "r2SCAN": 1.08, "r2SCAN_in_the_large_cell": 1.12}}], "by_fermi_level_in_HSE06": [{"fermi_level": "the host's own trapped hole's", "reaction": "Cl_O(+3) + Ge_Zr(+1) → Cl_O–Ge_Zr(+5) + e⁻", "binding_eV": {"HSE06": 1.05}}, {"fermi_level": "mid-gap", "reaction": "Cl_O(+1) + Ge_Zr(0) → Cl_O–Ge_Zr(+1)", "binding_eV": {"HSE06": 1.3}}, {"fermi_level": "the conduction band's bottom", "reaction": "Cl_O(-1) + Ge_Zr(-2) → Cl_O–Ge_Zr(-1) + 2 e⁻", "binding_eV": {"HSE06": 0.5}}], "between_neutral_defects_in_HSE06": {"binding_eV": {"HSE06": 2.04}, "with_their_carriers_in_the_crystal": []}}, "stable_charges_in_HSE06": [5, 1, -1], "charge_transition_levels": [{"transition": "(+5/+1)", "above_valence_band_eV": {"HSE06": 0.44, "PBE0": 0.82, "r2SCAN": -0.36, "r2SCAN_in_the_large_cell": -0.37}, "below_conduction_band_in_HSE06_eV": 4.85}, {"transition": "(+1/-1)", "above_valence_band_eV": {"HSE06": 3.86, "PBE0": 4.25, "r2SCAN": 3.09, "r2SCAN_in_the_large_cell": 3.09}, "below_conduction_band_in_HSE06_eV": 1.43}], "levels_of_metastable_charges_between": [{"transition": "(+5/+4)", "above_valence_band_eV": {"HSE06": 0.81, "r2SCAN": -0.18}, "below_conduction_band_in_HSE06_eV": 4.48}, {"transition": "(+4/+3)", "above_valence_band_eV": {"HSE06": 0.11, "r2SCAN": -0.45}, "below_conduction_band_in_HSE06_eV": 5.18}, {"transition": "(+3/+2)", "above_valence_band_eV": {"HSE06": 0.43, "PBE0": 0.8, "r2SCAN": -0.61, "r2SCAN_in_the_large_cell": -0.58}, "below_conduction_band_in_HSE06_eV": 4.86}, {"transition": "(+2/+1)", "above_valence_band_eV": {"HSE06": 0.41, "PBE0": 0.79, "r2SCAN": -0.17, "r2SCAN_in_the_large_cell": -0.17}, "below_conduction_band_in_HSE06_eV": 4.88}, {"transition": "(+1/0)", "above_valence_band_eV": {"HSE06": 4.14, "r2SCAN": 3.29}, "below_conduction_band_in_HSE06_eV": 1.14}, {"transition": "(0/-1)", "above_valence_band_eV": {"HSE06": 3.58, "r2SCAN": 2.89}, "below_conduction_band_in_HSE06_eV": 1.71}], "parts_alone": {"Cl_O": {"stable_charges_in_HSE06": [3, 1, 0, -1], "charge_transition_levels": [{"transition": "(+3/+1)", "above_valence_band_eV": {"HSE06": 0.59, "PBE0": 0.96, "r2SCAN": -0.18, "r2SCAN_in_the_large_cell": -0.17}, "below_conduction_band_in_HSE06_eV": 4.7}, {"transition": "(+1/0)", "above_valence_band_eV": {"HSE06": 4.89, "PBE0": 5.29, "r2SCAN": 4.05, "r2SCAN_in_the_large_cell": 4.04}, "below_conduction_band_in_HSE06_eV": 0.4}, {"transition": "(0/-1)", "above_valence_band_eV": {"HSE06": 5.13, "PBE0": 5.55, "r2SCAN": 4.22, "r2SCAN_in_the_large_cell": 4.22}, "below_conduction_band_in_HSE06_eV": 0.15}], "levels_of_metastable_charges_between": [{"transition": "(+3/+2)", "above_valence_band_eV": {"HSE06": 0.77, "PBE0": 1.14, "r2SCAN": -0.15, "r2SCAN_in_the_large_cell": -0.14}, "below_conduction_band_in_HSE06_eV": 4.52}, {"transition": "(+2/+1)", "above_valence_band_eV": {"HSE06": 0.41, "PBE0": 0.79, "r2SCAN": -0.22, "r2SCAN_in_the_large_cell": -0.21}, "below_conduction_band_in_HSE06_eV": 4.88}]}, "Ge_Zr": {"stable_charges_in_HSE06": [1, 0, -2], "charge_transition_levels": [{"transition": "(+1/0)", "above_valence_band_eV": {"HSE06": 0.61, "PBE0": 0.99, "r2SCAN": 0.04, "r2SCAN_in_the_large_cell": 0.03}, "below_conduction_band_in_HSE06_eV": 4.67}, {"transition": "(0/-2)", "above_valence_band_eV": {"HSE06": 3.74, "PBE0": 4.13, "r2SCAN": 3.04, "r2SCAN_in_the_large_cell": 3.05}, "below_conduction_band_in_HSE06_eV": 1.55}], "levels_of_metastable_charges_between": [{"transition": "(0/-1)", "above_valence_band_eV": {"HSE06": 3.99, "PBE0": 4.38, "r2SCAN": 3.24, "r2SCAN_in_the_large_cell": 3.25}, "below_conduction_band_in_HSE06_eV": 1.3}, {"transition": "(-1/-2)", "above_valence_band_eV": {"HSE06": 3.49, "PBE0": 3.88, "r2SCAN": 2.84, "r2SCAN_in_the_large_cell": 2.84}, "below_conduction_band_in_HSE06_eV": 1.79}]}}, "states": [{"method": "HSE06", "charge": 5, "stable_for_fermi_levels_eV": [0.0, 0.44], "net_spin_μB": 0, "structure": "One Ge lies between the sites, with 5 O at 1.82 to 1.90 Å, 1 Cl at 2.45 Å and 2 Zr at 2.81 to 2.87 Å. One Cl lies between the sites, with 2 O at 1.52 Å, 1 Ge at 2.45 Å and 1 Zr at 2.85 Å. A 7-fold site of Zr is empty, 1.44 Å from the Ge and 1.03 Å from the Cl. A 3-fold site of O is empty, 3.14 Å from the Ge and 1.58 Å from the Cl. The two empty sites are 2.16 Å apart. Those two atoms are 2.45 Å apart.", "energy_eV": {"HSE06": -620.551}, "of_which_Kumagai_Oba_correction_eV": 1.867, "nearest_atoms": ["Ge 1.48 0.41 0.70", "Cl -0.84 -0.13 0.15", "O -1.78 1.06 0.23", "O -1.21 -1.23 1.13", "O 0.89 1.65 1.90", "O 1.59 -0.96 -0.52", "O 1.35 -0.81 2.08", "O 3.20 1.04 0.47", "O 1.20 1.65 -0.71", "Zr 0.64 -2.17 -2.22", "Zr -2.73 0.72 -1.81", "O -0.32 -1.18 -3.81", "O -1.24 1.95 -2.35", "O -1.22 -2.96 -2.30", "Zr 2.36 3.05 1.05", "O -3.49 -0.93 -0.48", "Zr 2.79 0.62 -1.84", "O -3.13 -0.82 -3.10"], "next_state_found": {"method": "HSE06", "higher_by_eV": {"HSE06": 0.08}, "net_spin_μB": 0, "structure": "One Ge lies between the sites, with 5 O at 1.81 to 1.88 Å, 1 Cl at 2.43 Å and 2 Zr at 2.82 to 2.86 Å. One Cl lies between the sites, with 2 O at 1.53 to 1.55 Å, 1 Ge at 2.43 Å and 1 Zr at 3.14 Å. A 7-fold site of Zr is empty, 1.39 Å from the Ge and 1.17 Å from the Cl. A 3-fold site of O is empty, 3.08 Å from the Ge and 2.61 Å from the Cl. The two empty sites are 2.16 Å apart. Those two atoms are 2.43 Å apart."}}, {"method": "HSE06", "charge": 4, "stable_for_fermi_levels_eV": null, "net_spin_μB": 1, "structure": "One Cl lies 0.93 Å from a 3-fold site of O, with 1 O at 1.64 Å, 1 Ge at 2.53 Å and 2 Zr at 2.68 to 2.72 Å. One Ge lies 0.68 Å from a 7-fold site of Zr, with 5 O at 1.80 to 1.92 Å and 1 Cl at 2.53 Å. Those two atoms are 2.53 Å apart. Of the host's other atoms, these have drawn apart: O–Zr from 2.16 to 2.89 Å. Its largest moments, in μB, are 0.65 on O and 0.28 on O.", "energy_eV": {"HSE06": -619.742}, "of_which_Kumagai_Oba_correction_eV": 1.134}, {"method": "HSE06", "charge": 3, "stable_for_fermi_levels_eV": null, "net_spin_μB": 0, "structure": "One Cl lies 0.97 Å from a 3-fold site of O, with 1 O at 1.64 Å, 1 Ge at 2.56 Å and 2 Zr at 2.68 to 2.70 Å. One Ge lies 0.65 Å from a 7-fold site of Zr, with 5 O at 1.80 to 1.95 Å and 1 Cl at 2.56 Å. Those two atoms are 2.56 Å apart. Of the host's other atoms, these have drawn apart: O–Zr from 2.16 to 2.82 Å.", "energy_eV": {"HSE06": -619.636}, "of_which_Kumagai_Oba_correction_eV": 0.671}, {"method": "HSE06", "charge": 2, "stable_for_fermi_levels_eV": null, "net_spin_μB": 1, "structure": "One Cl lies on a 3-fold site of O, with 1 Ge at 2.33 Å, 2 Zr at 2.52 to 2.54 Å and 9 O at 2.65 to 3.03 Å. One Ge lies 0.63 Å from a 7-fold site of Zr, with 5 O at 1.82 to 1.95 Å and 1 Cl at 2.33 Å. Those two atoms are 2.33 Å apart. Its largest moments, in μB, are 0.80 on O.", "energy_eV": {"HSE06": -619.207}, "of_which_Kumagai_Oba_correction_eV": 0.278}, {"method": "HSE06", "charge": 1, "stable_for_fermi_levels_eV": [0.44, 3.86], "net_spin_μB": 0, "structure": "One Cl lies on a 3-fold site of O, with 1 Ge at 2.33 Å, 2 Zr at 2.50 to 2.53 Å and 9 O at 2.70 to 3.11 Å. One Ge lies 0.63 Å from a 7-fold site of Zr, with 5 O at 1.82 to 1.94 Å and 1 Cl at 2.33 Å. Those two atoms are 2.33 Å apart.", "energy_eV": {"HSE06": -618.799}, "of_which_Kumagai_Oba_correction_eV": 0.062, "nearest_atoms": ["Cl -0.58 -0.88 0.51", "Ge 0.58 0.88 -0.51", "O 1.60 2.10 -1.39", "O -1.08 1.69 -0.50", "O 1.21 1.69 1.08", "O -0.17 0.01 -2.06", "O 1.95 -0.45 -0.90", "Zr -2.65 -2.28 0.36", "Zr 0.11 -1.79 2.76", "O 1.74 -0.85 1.90", "O -1.68 -2.84 2.20", "O -1.16 -0.29 3.35", "O -3.12 -0.71 -1.04", "O -1.29 -3.66 -0.36"]}, {"method": "HSE06", "charge": 0, "stable_for_fermi_levels_eV": null, "net_spin_μB": 1, "structure": "One Cl lies 0.38 Å from a 3-fold site of O, with 1 Ge at 2.43 Å, 2 Zr at 2.44 to 2.53 Å and 9 O at 2.71 to 3.14 Å. One Ge lies 0.62 Å from a 7-fold site of Zr, with 4 O at 1.82 to 2.16 Å and 1 Cl at 2.43 Å. Those two atoms are 2.43 Å apart. Its largest moments, in μB, are 0.43 on Ge, 0.11 on O and 0.10 on Cl.", "energy_eV": {"HSE06": -614.654}, "of_which_Kumagai_Oba_correction_eV": 0}, {"method": "HSE06", "charge": -1, "stable_for_fermi_levels_eV": [3.86, 5.29], "net_spin_μB": 0, "structure": "One Cl lies 0.50 Å from a 3-fold site of O, with 2 Zr at 2.40 to 2.55 Å, 1 Ge at 2.48 Å and 6 O at 2.74 to 2.98 Å. One Ge lies 0.51 Å from a 7-fold site of Zr, with 4 O at 1.92 to 2.28 Å and 1 Cl at 2.48 Å. Those two atoms are 2.48 Å apart.", "energy_eV": {"HSE06": -611.078}, "of_which_Kumagai_Oba_correction_eV": 0.086, "nearest_atoms": ["Cl -0.51 -1.10 0.28", "Ge 0.51 1.10 -0.28", "O -1.24 1.87 -0.44", "O 1.68 2.37 -1.33", "O -0.18 0.17 -2.18", "O 1.27 2.31 1.49", "Zr -2.68 -2.10 0.39", "Zr 0.11 -1.57 2.71", "O 2.27 -0.58 -1.18", "O -1.40 -3.63 -0.27", "O 1.72 -0.55 1.83", "O -1.72 -2.62 2.28", "O 1.15 -3.14 1.42", "O -3.13 -0.52 -1.02"], "next_state_found": {"method": "HSE06", "higher_by_eV": {"HSE06": 0.2}, "net_spin_μB": 0, "structure": "One Cl lies 0.69 Å from a 3-fold site of O, with 2 Zr at 2.43 to 2.45 Å, 1 Ge at 2.63 Å and 9 O at 2.63 to 3.05 Å. One Ge lies 0.34 Å from a 7-fold site of Zr, with 3 O at 1.95 to 2.31 Å and 1 Cl at 2.63 Å. Those two atoms are 2.63 Å apart."}}], "search": {"charges_tried": [-5, -4, -3, -2, -1, 0, 1, 2, 3, 4, 5, 6, 7], "r2SCAN_relaxations_in_the_small_cell": 920, "r2SCAN_relaxations_in_the_main_cell": 93, "HSE06_relaxations": 49}, "host_crystal": {"lattice": "relaxed in r²SCAN", "primitive_cell_Å": ["5.1540 0.0000 -0.0098", "0.0000 5.2256 0.0000", "-0.8618 0.0000 5.2606"], "atoms_Å": ["Zr 0.9036 0.2201 1.5249", "Zr 3.3885 5.0055 3.7259", "Zr 3.8195 2.8328 1.0956", "Zr 0.4727 2.3927 4.1552", "O -0.1904 3.8812 2.7459", "O 4.4826 1.3444 2.5049", "O 4.0516 1.2684 5.1352", "O 0.2405 3.9572 0.1156", "O 1.6574 0.8734 3.4432", "O 2.6348 4.3522 1.8076", "O 2.2039 3.4861 4.4379", "O 2.0883 1.7394 0.8129"], "static_permittivity_in_r2SCAN_xx_yy_zz": [22.5, 21.0, 16.8], "supercells": {"small": {"atoms": 72, "nearest_image_Å": 9.6}, "main": {"atoms": 144, "nearest_image_Å": 12.5, "matrix": [[-1, -2, -1], [1, -2, 1], [-2, 1, 1]], "k_point": [0.23, -0.23, 0.208]}, "large": {"atoms": 288, "nearest_image_Å": 16}}}, "notes_on_the_results": {"notes_with_values_in_HSE06_unless_they_name_another_method": ["The perfect crystal may itself gain by joining two O atoms where the Fermi level is near the valence band, so values there may be those of a metastable host.", "Cl_O–Ge_Zr(+5) fits a point charge poorly, so its correction may be off by 0.2 eV, by a rough estimate.", "As the cell gives it, Cl_O–Ge_Zr would also take the charge -2 within 0.3 eV of the conduction band. That isn't counted, as those electrons may be the host's own, and so may those of any level as near to that band.", "Cl_O–Ge_Zr(+3) has a state in which atoms of the host have joined or left their sites, which isn't counted, whether the host or a guest holds the further holes. It would lie under the less positive charges for a Fermi level below 0.79 eV.", "Cl_O–Ge_Zr(+5) has a state in which atoms of the host have joined or left their sites, which isn't counted, whether the host or a guest holds the further holes. It would lie under the less positive charges for a Fermi level below 0.49 eV. The state that is given lies 0.22 eV above it.", "Cl_O(+3) has a state in which atoms of the host have joined or left their sites, which isn't counted, whether the host or a guest holds the further holes. It would lie under the less positive charges for a Fermi level below 0.85 eV. The state that is given lies 0.54 eV above it.", "Cl_O(+5) has a state in which atoms of the host have joined or left their sites, which isn't counted, whether the host or a guest holds the further holes. It would lie under the less positive charges for a Fermi level below 0.43 eV.", "In HSE06 the host traps a hole by itself, 0.21 eV from the band's edge, so a further one that a defect holds no more than 0.05 eV deeper isn't counted."]}, "run_times": ["search of many r²SCAN relaxations, four at a time, in the small cell, 16 runs (72 atoms): 758 to 2,134 s each on 16 vCPUs (AMD EPYC).", "r²SCAN relaxation, in the main cell, 102 runs: 39 to 645 s each on 8 vCPUs (AMD EPYC, Intel Xeon).", "HSE06 band edges, in the primitive cell (12 atoms): 15 s on 32 vCPUs (AMD EPYC).", "r²SCAN band edges, in the primitive cell, 2 runs (12 atoms): 4 to 33 s each on 32 vCPUs (AMD EPYC).", "HSE06 relaxation, in the main cell, 50 runs: 6 to 19 s each on one H100.", "r²SCAN relaxation, in the large cell, 8 runs: 4 to 10 s each on one H100.", "PBE0 relaxation, in the main cell, 8 runs: 6 to 9 s each on one H100.", "PBE0 band edges, in the primitive cell (12 atoms): 13 s on 32 vCPUs (AMD EPYC).", "HSE06 band edges, in the primitive cell (12 atoms): 33 s on 16 vCPUs (Intel Xeon).", "PBE0 band edges, in the primitive cell (12 atoms): 25 s on 16 vCPUs (Intel Xeon)."]}